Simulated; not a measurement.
{"formula": "LaPt2Zn3", "space_group": "C2/m", "property": "electric field gradients and quadrupole couplings", "method": {"name": "r²SCAN", "program": "dft", "known_error": "These runs use's own PAW data, which differ from the ground state's."}, "notes": ["The gradients are for atoms at rest. Vzz is the tensor's principal value of largest size. A coupling is the size of eQVzz/h, for the isotope's tabulated quadrupole moment Q (Stone, IAEA, INDC(NDS)-0833, 2021). A site's number counts its element's sites in the structure's order.", "Spin–orbit coupling is left out, which can move the gradients at and beside Pt. In our tests it moved some heavy elements' by next to nothing, and Bi's in Bi₂Se₃ by over half."], "caution": "Some of these results are doubtful; see the notes after them.", "structure": {"cell": {"a": 15.848, "b": 4.11, "c": 7.829, "beta": 117.44}, "sites": [["La", "4i", 0.146, 0, 0.0572], ["Pt", "4i", 0.2004, 0, 0.6905], ["Pt", "4i", 0.4834, 0, 0.8189], ["Zn", "4i", 0.0382, 0, 0.3837], ["Zn", "4i", 0.3131, 0, 0.5399], ["Zn", "4i", 0.4048, 0, 0.3331]], "relaxed_in": "r²SCAN", "starting_structure": "a calculated one from the Alexandria database"}, "values": {"sites": {"La": {"Vzz_1e21_V_per_m2": -6.24, "asymmetry": 0.79, "isotope": "139La", "quadrupole_coupling_size_MHz": 31.1, "highest_NQR_line_MHz": 6.21}, "Pt1": {"Vzz_1e21_V_per_m2": 13.0, "asymmetry": 0.55, "Vzz_axis": "at 76° to its shortest bond (to Zn)"}, "Pt2": {"Vzz_1e21_V_per_m2": -27.0, "asymmetry": 0.23, "Vzz_axis": "along c (towards a neighbouring Pt)"}, "Zn1": {"Vzz_1e21_V_per_m2": 4.86, "asymmetry": 0.54, "isotope": "67Zn", "quadrupole_coupling_size_MHz": 14.3, "highest_NQR_line_MHz": 4.09}, "Zn2": {"Vzz_1e21_V_per_m2": -3.35, "asymmetry": 0.26, "isotope": "67Zn", "quadrupole_coupling_size_MHz": 9.88, "highest_NQR_line_MHz": 2.93}, "Zn3": {"Vzz_1e21_V_per_m2": 6.73, "asymmetry": 0.64, "isotope": "67Zn", "quadrupole_coupling_size_MHz": 19.9, "highest_NQR_line_MHz": 5.58}}}, "ground_state": {"method": "r²SCAN", "program": "dft", "energy_above_hull_meV_per_atom": 59, "magnetic_order": "none"}, "notes_on_the_results": {"notes": ["By Löwdin's projections in the DFT code, Pt1's d orbitals hold 9.27 electrons, and dxy + dx²−y² − (dxz + dyz)/2 − dz² is −0.01, with z along the axis of Vzz; Pt2's d orbitals hold 9.23 electrons, and dxy + dx²−y² − (dxz + dyz)/2 − dz² is +0.03, with z along the axis of Vzz. These counts move charge from anions to cations, so they compare only between sites with like neighbours, and to about 0.03 electron. A positive imbalance makes Vzz more positive, but uneven p orbitals, which aren't counted, often outweigh it.", "The gradient at Pt1 and Pt2 is what is left of large parts that cancel.", "At La, Zn1, Zn2 and Zn3, a coarser mesh of k-points may change the gradient by up to a quarter, or by 0.04 × 10²¹ V/m² where it is small.", "We haven't compared a gradient at Pt1 and Pt2 with measurement, so the known error doesn't cover it.", "The remaining notes are on the crystal's structure and ground state.", "Another structure of this formula, one built by analogy with a form of LaNi₂Zn₃, in space group P6/mmm, lies 30 meV per atom below the crystal."]}, "run_times": {"this_property": ["r²SCAN single point with electric field gradients (12 atoms, 960 k-points): 48 s on 16 vCPUs (Intel Xeon).", "r²SCAN single point with electric field gradients on a coarser k-mesh as a check (12 atoms, 384 k-points): 1.7 min on 4 vCPUs (Intel Xeon).", "r²SCAN single point (12 atoms, 384 k-points): 20 s on 16 vCPUs (AMD EPYC).", "Together these used 25 vCPU-minutes."]}}